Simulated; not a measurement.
{"fragment": "Ru(acac)3", "formula": "RuC15H21O6", "covered_by": "H*, 15 in the cell, or 8.9 a nm²", "abbreviations": {"acac": "acetylacetonate, C5H7O2"}, "face": "Ru(10-15)", "about": "Part of a network of reactions for the thermal atomic layer deposition of Ru on itself. The slab was cut from the crystal at rev-vdW-DF2's lattice (a = 2.711, c = 4.276 Å), and is 7.2 Å thick, with its lowest 50% of atoms held. It has narrow (0001) terraces, between steps of both close-packed sorts. In rev-vdW-DF2's tests of this slab with Cl, CO and an adatom, a finer k-mesh than the energies' moved an energy of adsorption by up to 0.01 eV (0.6%), a wider cell (where the site was the same) by 0.01 eV (0.6%), and more held layers by 0.13 eV (7.0%), where the percentages are of those energies' mean size.", "method": "Plane-wave PAW DFT in our DFT code. rev-vdW-DF2 made the structures and vibrations, from starts that learned potentials proposed, and r²SCAN+rVV10, optB88-vdW and RPBE are single points on those structures. optB88-vdW is close kin to rev-vdW-DF2, so their agreement shows little. RPBE has no dispersion, so it binds large fragments too weakly, to the slab and to each other. A star marks what is adsorbed. Energies are electronic, with no zero-point energy unless they say so. PET-MAD ran with D3 dispersion. The slab is Ru100, with its lowest 50 atoms held, in a cell of 1.69 nm² by 30 Å, with a dipole correction. Its k-mesh is 2×2 shifted for structures and 2×2 shifted for energies, which are extrapolated from a Gaussian smearing of 0.2 eV. Each energy had a search for lower electronic states. rev-vdW-DF2's also tested for a magnet, and the other methods have spin only where it found one. In a bond or a structure the slab's atoms are marked (s) and the layer's (l), and z is from the slab's highest atom under the layer alone. Atoms count as bonded within 1.22 times the sum of their covalent radii plus 0.1 Å, and hollows of different stacking aren't told apart. Wavenumbers are with the slab held still, so by the reduced mass the stretch of a bond to one of its atoms is too low, by up to about half where that atom is much the lighter. The layer is held still too, so the stretch of a heavy atom's bond to one of its light atoms can be several times too low. The layer's copies are spectators, and whatever the equation names is added to them. Every structure has that same count, which stay whole on the slab but are arranged anew, and its energy is taken against the layer alone, as its own search arranged it, which needn't be the lowest way. What is added can squeeze the spectators into the rest of a small cell, which can cost more than on a wide face at this coverage. Only a metal atom that is added, bare or in a complex, may bond to spectators, and not if one of its ligands is their like. Any other bond to one counts as another species, and so as another step. Whether such a layer would form, or last at a process's temperature, isn't tested here.", "the_layer_alone_in_rev-vdW-DF2": {"copies_by_their_bonds": {"H to 2 Ru": 10, "H to 3 Ru": 5}}, "known_errors": ["Against 9 binding energies of H, O and small molecules on Ru, Rh and Ir, derived from measurements, the mean absolute error was 0.33 eV (29% of the mean size) in rev-vdW-DF2, 0.49 (43%) in r²SCAN+rVV10, 0.33 (29%) in optB88-vdW and 0.29 (25%) in RPBE. In rev-vdW-DF2, all of them were too strong. RPBE's error is mostly that of NH₃ and two alkanes, which it binds too weakly or not at all. In rev-vdW-DF2, 7 differences between them of over 0.2 eV (0.61 on average) were 25% off, and 100% had the right sign. So rev-vdW-DF2 missed our pass mark (0.2 eV and 25%, with differences under 50% off and 85% right in sign). Trends between faces are barely tested. No measured case had a halogen, a precursor or a large ligand, or was on Mo or a compound.", "In all 26 whole reactions that were checked against tabulated enthalpies (of metal halides, carbonyls and RuO₄), all four methods put the way from the gaseous precursor to the film too far uphill, by a mean 1.6 to 1.9 eV a molecule (47% to 57% of the mean size). Their spread doesn't show this error, and how it's shared among the steps is unknown.", "That check is of clean faces. Among spectators only two values were checked, water's binding among O on Ru and CO's barrier to burning among O on Rh (with 0.44 of a layer, against the measured 0.5), and the mean absolute error was 0.18 eV (20% of the mean size) in rev-vdW-DF2, 0.33 (37%) in r²SCAN+rVV10, 0.18 (21%) in optB88-vdW and 0.27 (30%) in RPBE. These are too few for a pass.", "A lower arrangement may exist. A fragment that is no step's reactant has seldom had such a start.", "Of 161 random states and tops on covered faces, a search twice as long from another seed found one lower by over 0.1 eV for 29 (18%), by 1.12 eV at most, and only a higher one for 25. It found one for 1 of the 2 that had none.", "In 14 random cases with no spin in the narrower cells, VASP's r²SCAN+rVV10 gave the saddles' heights over their two ends within 0.008 eV of this program's on average (1.0% of their mean size), and 0.04 eV at worst."], "search": "The learned potential PET-MAD relaxed 56 starts, and then 48 changes to the lowest. The starts brought the free molecule down onto the layer or into a hole in it, or took its poses from the clean face, so a lower form may lie behind a barrier. One more had DFT's state on the clean face, held while the spectators settled. Another learned potential relaxed the lowest again. DFT relaxed 7 of the proposed structures. The given state is from one that was taken from the path of a step.", "reaction": "Ru(acac)3(g) → Ru(acac)3*", "its_energy_eV": {"covered": {"rev-vdW-DF2": -3.71, "r²SCAN+rVV10": -4.39, "optB88-vdW": -3.49, "RPBE": 1.06, "range": "5.45 eV, 172% of their mean size (0.90 eV without RPBE)", "signs": "differ, but only by RPBE's"}, "clean": {"rev-vdW-DF2": -5.6, "r²SCAN+rVV10": -6.42, "optB88-vdW": -5.63, "RPBE": -1.45}}, "rise_from_the_clean_face_eV": {"rev-vdW-DF2": 1.88, "r²SCAN+rVV10": 2.03, "optB88-vdW": 2.14, "RPBE": 2.5, "range": "0.62 eV, 29% of their mean size (0.26 eV without RPBE)", "signs": "agree"}, "entrance": "PET-MAD pressed the molecule through the layer onto the slab and lifted it off in several ways, and DFT relaxed only the highest point of the lowest one or two, with the height of its centre held and springs that keep its bonds from stretching far, which can raise it. A point whose layer then moved by over 0.8 Å is passed over, so the easiest way in may be lower. It lay 3.2 Å from the slab, and at -0.86 eV against the free molecule in rev-vdW-DF2. So no clear barrier over the gas was seen, but the potential may hide one further in.", "in_rev-vdW-DF2": {"bonded": "Ru to 3 Ru; O to 1 Ru (×5); C to 1 Ru (×5)", "bonded_on_the_clean_face": "Ru to 2 Ru; O to 1 Ru (×4); C to 1 Ru (×3); C to 2 Ru", "bonds_to_the_slab_Å": {"Ru1–Ru(s)": [2.78, 2.92, 3.08], "O15–Ru(s)": [2.11], "C20–Ru(s)": [2.19], "O21–Ru(s)": [2.1], "C22–Ru(s)": [2.3], "C24–Ru(s)": [2.2], "O29–Ru(s)": [2.13], "O35–Ru(s)": [2.12], "C36–Ru(s)": [2.19], "C38–Ru(s)": [2.19], "O43–Ru(s)": [2.04]}, "own_bonds_Å": {"C2–C6": 1.51, "Ru1–O7": 2.04, "C6–O7": 1.28, "C6–C8": 1.41, "C8–C10": 1.4, "C10–C11": 1.49, "Ru1–O15": 2.07, "C10–O15": 1.31, "C16–C20": 1.51, "Ru1–O21": 2.06, "C20–O21": 1.42, "C20–C22": 1.46, "C22–C24": 1.45, "C24–C25": 1.51, "Ru1–O29": 2.13, "C24–O29": 1.4, "C30–C34": 1.5, "C34–O35": 1.26, "C34–C36": 1.45, "C36–C38": 1.47, "C38–C39": 1.51, "Ru1–O43": 2.21, "C38–O43": 1.39}, "bader_charge_e": -1.41, "bader_charges_e": {"Ru1": 1.09, "C2": 0.02, "C6": 0.74, "O7": -1.07, "C8": -0.03, "C10": 0.66, "C11": 0.01, "O15": -1.09, "C16": 0.04, "C20": 0.35, "O21": -0.99, "C22": -0.14, "C24": 0.41, "C25": 0.03, "O29": -1.01, "C30": 0.0, "C34": 0.84, "O35": -1.09, "C36": -0.14, "C38": 0.44, "C39": 0.03, "O43": -1.0}, "work_function_eV": {"the_layer_alone": 5.58, "with_it": 3.66}, "wavenumbers_cm-1": "42 46 63 69 86 88 95 101 108 121 129 134 165 170 178 183 190 205 214 216 230 235 237 242 245 251 254 258 279 281 281 292 295 342 374 386 389 415 432 444 456 460 490 503 517 542 545 562 574 603 631 634 663 672 770 773 775 791 848 865 894 923 924 941 955 987 994 995 997 997 1010 1011 1012 1012 1013 1032 1112 1118 1184 1188 1191 1210 1221 1258 1326 1338 1339 1342 1347 1352 1358 1366 1383 1399 1401 1404 1409 1412 1416 1419 1420 1425 1428 1429 1433 1487 1500 1525 2851 2890 2910 2917 2926 2943 2948 2960 2998 2999 3001 3010 3012 3028 3028 3033 3045 3048 3054 3057 3112", "to_the_nearest_spectators_Å": ["H17–H(l) 2.35", "H12–H(l) 2.42", "H27–H(l) 2.44"], "structure_Å": "Ru1 0.00 0.00 1.25; C2 -0.42 -0.23 5.54; H3 -0.33 0.50 6.35; H4 0.30 -1.05 5.71; H5 -1.43 -0.68 5.56; C6 -0.16 0.38 4.18; O7 -0.34 -0.43 3.21; C8 0.22 1.72 4.09; H9 0.31 2.27 5.03; C10 0.52 2.45 2.94; C11 0.92 3.89 3.03; H12 1.94 4.02 2.62; H13 0.88 4.25 4.06; H14 0.25 4.50 2.39; O15 0.47 1.96 1.73; C16 -3.52 0.79 2.83; H17 -3.69 1.82 2.49; H18 -4.44 0.43 3.29; H19 -2.72 0.80 3.59; C20 -3.11 -0.09 1.67; O21 -1.99 0.45 0.98; C22 -3.05 -1.53 1.91; H23 -3.74 -1.88 2.68; C24 -1.92 -2.41 1.70; C25 -1.72 -3.52 2.70; H26 -2.67 -3.96 3.02; H27 -1.09 -4.33 2.27; H28 -1.19 -3.12 3.58; O29 -0.70 -2.01 1.16; C30 6.14 -0.28 3.17; H31 5.68 -0.56 4.13; H32 6.59 0.72 3.23; H33 6.95 -1.00 2.96; C34 5.17 -0.34 2.03; O35 5.28 0.56 1.15; C36 4.26 -1.47 1.97; H37 4.60 -2.30 2.59; C38 2.80 -1.45 1.83; C39 2.04 -2.52 2.59; H40 1.83 -2.16 3.61; H41 2.64 -3.44 2.65; H42 1.09 -2.74 2.10; O43 2.13 -0.24 1.76; Ru(s) 0.45 -0.71 -1.56; Ru(s) -2.17 -0.49 -0.88; Ru(s) 2.35 0.27 -0.21; Ru(s) 1.07 2.69 -0.16; Ru(s) -4.60 -0.40 0.09; Ru(s) -3.29 -2.81 0.02; Ru(s) -0.84 -2.90 -0.77; Ru(s) 4.91 0.20 -0.91; Ru(s) 3.71 -2.01 -0.08; H(l) -4.36 2.89 0.50; H(l) 2.70 3.57 0.37; H(l) -1.55 -6.46 1.17"}, "run_times": ["a search for a fragment's layers with the learned potential PET-MAD (140 atoms): 1,670 s on 16 vCPUs (AMD EPYC).", "anneals by molecular dynamics, and relaxations with a learned potential, and not DFT (115 atoms): 128 s on one shared H100.", "relaxations with a learned potential, and not DFT, 2 runs (115 to 158 atoms): 2 s each on one shared H100.", "rev-vdW-DF2 relaxation of a slab in our DFT code, 11 runs (115 to 158 atoms): 93 to 3,400 s each on 16 vCPUs (AMD EPYC, Intel Xeon).", "rev-vdW-DF2 single point on a slab in our DFT code, with a search for lower electronic states, 8 runs (115 to 158 atoms): 57 to 2,394 s each on 16 vCPUs (AMD EPYC, Intel Xeon).", "a search for a fragment's poses with the learned potential PET-MAD (143 atoms): 3,993 s on 16 vCPUs (Intel Xeon).", "a search for a fragment's poses among spectators with the learned potential PET-MAD (158 atoms): 2,781 s on 16 vCPUs (Intel Xeon).", "a search for spectators' places around a held fragment with the learned potential PET-MAD (158 atoms): 198 s on 16 vCPUs (Intel Xeon).", "r²SCAN+rVV10 single point on a slab in our DFT code, with a search for lower electronic states, 4 runs (115 to 158 atoms): 541 to 5,475 s each on 16 vCPUs (Intel Xeon).", "optB88-vdW single point on a slab in our DFT code, with a search for lower electronic states, 4 runs (115 to 158 atoms): 64 to 2,277 s each on 16 vCPUs (AMD EPYC, Intel Xeon).", "RPBE single point on a slab in our DFT code, with a search for lower electronic states, 4 runs (115 to 158 atoms): 57 to 1,144 s each on 16 vCPUs (AMD EPYC, Intel Xeon).", "rev-vdW-DF2 force constants of an adsorbate by finite differences in our DFT code, 8 runs (158 atoms): 1,372 to 4,993 s each on 16 vCPUs (AMD EPYC, Intel Xeon).", "rev-vdW-DF2 relaxation with a molecule's height held in our DFT code, with the learned potential PET-MAD choosing the steps, 2 runs (158 atoms): 1,030 to 1,203 s each on 16 vCPUs (AMD EPYC, Intel Xeon)."]}